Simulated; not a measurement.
{"formula": "Ba2Pt3CuSb4", "space_group": "P-4m2", "property": "relaxed structure and formation energy", "method": {"name": "r²SCAN", "program": "our DFT code", "known_error": "On compounds other than oxides and halides in our tests, it missed measured formation enthalpies by 0.06 eV per atom and volumes by 1.6% on average. Its competing phases and elements may have used any of our builds. Put on one zero, their energies agreed within 0.13 meV per atom in nine of ten, but about one magnetic run in fifty ended in another state."}, "notes": ["A learned potential took the relaxation's first steps, and DFT finished it. No distortion of lower symmetry was looked for, except any that an order of spins or orbitals brings, so the crystal may be unstable against one.", "The values with spin–orbit coupling rest on a further run, with no atom moved. All the others leave it out. In our tests on six compounds, our DFT code and VASP differed by 0.01 eV per atom on average in the coupling's effect on the formation energy.", "The hull is built from a list of measured and predicted phases of these elements, in the same method. Most of those were relaxed by a learned potential and then loosely by DFT, which in a few left the potential's cell as it was.", "In our tests the cohesive energies of 22 transition metals missed by 0.4 eV per atom on average, and a compound carries its elements' errors in proportion.", "The states at the Fermi level are averaged over about 0.1 eV.", "A label such as Pt1 counts that element's sites, in the structure's order.", "The formation energy is relative to bcc Ba, fcc Pt, fcc Cu and rhombohedral Sb.", "Our list of phases has no other structure of this formula, so none was compared."], "values": {"formation_energy_eV_per_atom": -0.822, "energy_above_hull_meV_per_atom": 8, "cohesive_energy_eV_per_atom": 4.34, "band_gap_eV": 0.0, "states_at_fermi_level_per_eV_per_atom": 0.48, "unenhanced_sommerfeld_coefficient_mJ_per_K2_per_mol_of_atoms": 1.12, "density_g_per_cm3": 9.67, "volume_Å3_per_atom": 24.21, "magnetic_order": "none", "formation_energy_with_spin_orbit_eV_per_atom": -0.801, "band_gap_with_spin_orbit_eV": 0.0, "states_at_fermi_level_with_spin_orbit_per_eV_per_atom": 0.47, "dimensions_of_bonding": 3, "is_polar": false, "nearest_neighbours_Å": {"Pt–Sb": 2.7, "Cu–Sb": 2.73, "Ba–Pt": 3.52}, "neighbours": {"Ba": "6 Pt (2 at 3.52 and 4 at 3.68 Å), 2 Cu at 3.52 Å and 8 Sb (4 at 3.60 and 4 at 3.64 Å) [1 more Sb at 3.91 Å]", "Pt1": "4 Sb at 2.73 Å, 4 Cu at 3.37 Å and 4 Ba at 3.52 Å", "Pt2": "5 Sb (4 at 2.70 and 1 at 2.73 Å) and 4 Ba at 3.68 Å", "Cu": "4 Sb at 2.73 Å, 4 Pt at 3.37 Å and 4 Ba at 3.52 Å", "Sb1 and Sb2": "4 Pt at 2.70 Å, 4 Sb at 3.37 Å and 4 Ba at 3.64 Å", "Sb3": "3 Pt at 2.73 Å, 2 Cu at 2.73 Å and 4 Ba at 3.60 Å [1 more Ba at 3.91 Å]"}, "lowest_mixture_of_other_formulas": [{"formula": "BaPt4Sb6", "space_group": "C2/c", "share_of_atoms": 0.44, "formation_energy_eV_per_atom": -0.727, "structure_is_by_analogy": true}, {"formula": "BaPtSb", "space_group": "P-6m2", "share_of_atoms": 0.36, "formation_energy_eV_per_atom": -1.094, "structure_is_from": "the Materials Project"}, {"formula": "Ba2PtCuSb2", "space_group": "P-6m2", "share_of_atoms": 0.12, "formation_energy_eV_per_atom": -0.973, "structure_is_from": "OQMD"}, {"formula": "Cu", "share_of_atoms": 0.08}], "energy_above_that_mixture_meV_per_atom": 8}, "structure": {"cell": {"a": 4.764, "c": 10.669}, "sites": [["Ba", "2g", 0, 0.5, 0.2425], ["Pt", "1a", 0, 0, 0], ["Pt", "2g", 0, 0.5, 0.6197], ["Cu", "1b", 0.5, 0.5, 0], ["Sb", "1c", 0.5, 0.5, 0.5], ["Sb", "1d", 0, 0, 0.5], ["Sb", "2g", 0, 0.5, 0.8757]], "relaxed_in": "r²SCAN", "before_relaxation": {"source": "a calculated one from the Alexandria database", "space_group": "P-4m2", "cell": {"a": 4.813, "c": 10.698}, "sites": [["Ba", "2g", 0, 0.5, 0.2422], ["Pt", "1a", 0, 0, 0], ["Pt", "2g", 0, 0.5, 0.6208], ["Cu", "1b", 0.5, 0.5, 0], ["Sb", "1c", 0.5, 0.5, 0.5], ["Sb", "1d", 0, 0, 0.5], ["Sb", "2g", 0, 0.5, 0.8762]]}}, "notes_on_the_results": {"notes": ["No lower state came from starting with parallel or opposed spins."]}, "run_times": {"relaxation_and_ground_state": ["The learned potential PET-MAD, first guess at the structure, which DFT may not use (10 atoms): 13 s on 4 vCPUs (Intel Xeon).", "Our DFT code, r²SCAN single point, 10 runs: from 12 s (10 atoms, 128 k-points, light settings) to 71 s (20 atoms, 64 k-points, spin-polarised, light settings) on 4 vCPUs (AMD EPYC), summing to 5.0 min.", "Our DFT code, r²SCAN single point (20 atoms, 64 k-points, spin-polarised, light settings): 26 s on 16 vCPUs (AMD EPYC).", "Our DFT code, r²SCAN relaxation (10 atoms, 192 k-points, 4 steps): 12 s on 16 vCPUs (AMD EPYC).", "Our DFT code, r²SCAN single point with band energies (10 atoms, 192 k-points, bands at 111 k-points): 17 s on 16 vCPUs (AMD EPYC).", "Our DFT code, r²SCAN single point with density of states (10 atoms, 72 k-points, 576-point k-mesh for the density of states): 31 s on 4 vCPUs (AMD EPYC).", "Our DFT code, r²SCAN+SOC single point with density of states (10 atoms, 72 k-points, 576-point k-mesh for the density of states): 34 s on 16 vCPUs (AMD EPYC).", "Together these used 46 vCPU-minutes."]}}